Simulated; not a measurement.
{"formula": "Ba2AgInTe5", "space_group": "Cmc2_1", "property": "relaxed structure and formation energy", "method": {"name": "r²SCAN+rVV10", "program": "dft"}, "notes": ["A learned potential took the relaxation's first steps, and DFT finished it. No distortion of lower symmetry was looked for, except any that an order of spins or orbitals brings, so the crystal may be unstable against one.", "The values with spin–orbit coupling rest on a further run, with no atom moved. All the others leave it out.", "The hull is built from a list of measured and predicted phases of these elements, in the same method. Most of those were relaxed by a learned potential and then loosely by DFT, which in a few left the potential's cell as it was.", "In our tests the cohesive energies of 22 transition metals missed by 0.4 eV per atom on average, and a compound carries its elements' errors in proportion.", "A label such as Ba1 counts that element's sites, in the structure's order.", "The formation energy is relative to fcc Ag, bcc Ba, fcc In and trigonal Te.", "Our list of phases has no other structure of this formula, so none was compared.", "r²SCAN+rVV10 puts Cu's and Ag's filled d levels too high, so such a compound's gap is typically 0.6 to 1.1 eV too narrow, and can close."], "caution": "Some of these results are doubtful; see the notes after them.", "values": {"formation_energy_eV_per_atom": -1.036, "energy_above_hull_meV_per_atom": 81, "cohesive_energy_eV_per_atom": 3.57, "band_gap_eV": 0.55, "gap_is_direct": true, "least_direct_gap_eV": 0.55, "density_g_per_cm3": 5.64, "volume_Å3_per_atom": 37.13, "magnetic_order": "none", "formation_energy_with_spin_orbit_eV_per_atom": -1.031, "band_gap_with_spin_orbit_eV": 0.51, "least_direct_gap_with_spin_orbit_eV": 0.51, "dimensions_of_bonding": 3, "is_polar": true, "nearest_neighbours_Å": {"Ag–Te": 2.76, "In–Te": 2.77, "Ba–Te": 3.45}, "neighbours": {"Ag": "4 Te (2 at 2.76, 1 at 2.78 and 1 at 2.91 Å) [AgTe₄, with angles of 67, 107, 118 and 121°]", "Ba1": "8 Te at 3.45 to 3.63 Å", "Ba2": "7 Te at 3.46 to 3.95 Å", "In": "4 Te (1 at 2.77, 1 at 2.79 and 2 at 2.86 Å) [InTe₄ tetrahedron, angles 107 to 115°]", "Te1": "2 In at 2.86 Å (115° apart) and 3 Ba (1 at 3.48, 1 at 3.63 and 1 at 3.95 Å)", "Te2": "2 Ag at 2.76 Å, 1 In at 2.79 Å, 1 Te at 3.10 Å and 1 Ba at 3.60 Å", "Te3": "1 Ag at 2.91 Å, 2 Te at 3.10 and 3.16 Å and 3 Ba (2 at 3.56 and 1 at 3.68 Å)", "Te4": "1 Ag at 2.78 Å, 1 Te at 3.16 Å and 4 Ba (2 at 3.45 and 2 at 3.46 Å)", "Te5": "1 In at 2.77 Å and 4 Ba (2 at 3.48 and 2 at 3.59 Å)"}, "lowest_mixture_of_other_formulas": [{"formula": "Ba3Ag2Te6", "space_group": "Imm2", "share_of_atoms": 0.611, "formation_energy_eV_per_atom": -1.217, "structure_is_from": "our own calculations"}, {"formula": "BaIn2Te4", "space_group": "Cccm", "share_of_atoms": 0.389, "formation_energy_eV_per_atom": -0.959, "structure_is_from": "the Materials Project"}], "energy_above_that_mixture_meV_per_atom": 81}, "structure": {"cell": {"a": 4.811, "b": 21.367, "c": 13.002}, "sites": [["Ag", "4a", 0, 0.2466, 0], ["Ba", "4a", 0, 0.0649, 0.3713], ["Ba", "4a", 0, 0.1548, 0.7189], ["In", "4a", 0, 0.4268, 0.5366], ["Te", "4a", 0, 0.0189, 0.1144], ["Te", "4a", 0, 0.2983, 0.5732], ["Te", "4a", 0, 0.318, 0.8092], ["Te", "4a", 0, 0.375, 0.0335], ["Te", "4a", 0, 0.4435, 0.3255]], "relaxed_in": "r²SCAN+rVV10", "before_relaxation": {"source": "a calculated one from the Alexandria database", "space_group": "Cmc2_1", "cell": {"a": 4.881, "b": 21.672, "c": 13.169}, "sites": [["Ag", "4a", 0, 0.2479, 0], ["Ba", "4a", 0, 0.0662, 0.3633], ["Ba", "4a", 0, 0.1528, 0.7105], ["In", "4a", 0, 0.427, 0.5289], ["Te", "4a", 0, 0.018, 0.1064], ["Te", "4a", 0, 0.2988, 0.5714], ["Te", "4a", 0, 0.3172, 0.8044], ["Te", "4a", 0, 0.3758, 0.0271], ["Te", "4a", 0, 0.4441, 0.318]]}}, "notes_on_the_results": {"notes": ["With a gap as narrow as this crystal's, r²SCAN+rVV10 can put the wrong valley lowest, as it does in Ge.", "Through its 4 Te, Ag shares edges with 4 Ba, and corners with 2 Ag (Ag–Te–Ag 121°), 1 Ba and 2 In. Through its 8 Te, Ba1 shares faces with 4 Ba, edges with 2 Ag and 2 In, and corners with 8 Ba and 2 In. Through its 7 Te, Ba2 shares faces with 2 Ba, edges with 2 Ag and 2 Ba, and corners with 1 Ag, 6 Ba and 5 In. Through its 4 Te, In shares edges with 2 Ba, and corners with 2 Ag, 7 Ba and 2 In (In–Te–In 115°).", "No moments survive from a start with parallel spins.", "The band gap is direct, at a point near k = (0, 0.59, 0). The valence bands are as high at the zone-boundary point k = (0, 1, 0), to within 0.01 eV. Here k is in the reciprocal axes of the conventional cell."], "on_the_method": {"known_error": "On compounds with a large volume per atom in our tests, it missed measured formation enthalpies by 0.06 eV per atom and volumes by 1.7% on average. Its competing phases and elements may have used any of our builds. Put on one zero, their energies agreed within 0.13 meV per atom in nine of ten, but about one magnetic run in fifty ended in another state."}}, "run_times": {"relaxation_and_ground_state": ["The learned potential PET-MAD, first guess at the structure, which DFT may not use (18 atoms): 12 s on 4 vCPUs (AMD EPYC).", "r²SCAN+rVV10 single point, 2 runs (18 atoms, 20 k-points): 37 s and 64 s (spin-polarised) on 4 vCPUs (AMD EPYC).", "r²SCAN+rVV10 single point (18 atoms, 80 k-points): 20 s on 16 vCPUs (AMD EPYC).", "r²SCAN+rVV10 relaxation, 2 runs (18 atoms): 19 s (81 k-points, 2 steps) and 67 s (48 k-points, 11 steps) on 16 vCPUs (AMD EPYC).", "r²SCAN+rVV10 single point with band energies, 3 runs (18 atoms, 40 k-points): from 25 s (bands at 24 k-points) to 47 s (bands at 67 k-points) on 16 vCPUs (AMD EPYC), summing to 1.8 min.", "r²SCAN+rVV10+SOC single point with band energies (18 atoms, 20 k-points, bands at 12 k-points): 49 s on 16 vCPUs (AMD EPYC).", "Together these used 78 vCPU-minutes."]}}